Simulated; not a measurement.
{"formula": "Rb2GeS3", "space_group": "C2/m", "property": "Seebeck coefficient against doping and temperature", "of": {"carriers": "electrons"}, "method": {"name": "Boltzmann equation at a constant relaxation time, on r²SCAN's bands with spin–orbit coupling and without rVV10", "program": "The DFT code and BoltzTraP2 26.3.1", "known_error": "In our only tests with gaps over 1 eV in r²SCAN, on three oxides and TiCoSb, whose gaps reach 2.2 eV, it fell short of all 14 measured coefficients, typically by a third."}, "notes": ["BoltzTraP2 interpolated the bands from 122 k-points that symmetry leaves distinct, and misses further points near the edges by about 1 meV.", "Each mass is that of one parabolic band with as many electrons and the same conductivity or Seebeck coefficient.", "The values without an axis are for grains of all orientations side by side. In so low a symmetry the axes are the conductivity's principal ones, which are found anew at each doping and temperature.", "While one sign of carrier conducts, the coefficient depends on how the relaxation time changes with energy, and not on its length. The second set of values has scattering in proportion to the density of states, which in doped crystals missed measurements by more, nearly always falling short, and sometimes had the wrong sign.", "The highest power factor is sought among the dopings of 10¹⁷ to 10²¹ per cm³ that give the coefficient the carriers' own sign, and leave the Fermi level within 0.5 eV of the gap.", "Doping only moves the Fermi level in the static crystal's bands, which is crude at 10²¹ per cm³. Phonon drag and polarons are left out, and whether the crystal can be so doped or so heated isn't calculated.", "The remaining notes are on the crystal's structure and ground state.", "The gap in r²SCAN+rVV10 is typically 20 to 30% too narrow, by our tests."], "caution": "The crystal's structure or ground state is in some doubt; see the notes after the results.", "values": {"net_doping_per_cm3": [1e+18, 1e+19, 1e+20, 1e+21], "seebeck_coefficient_microvolt_per_K": {"300 K": [-525, -329, -151, -42], "600 K": [-622, -424, -233, -73], "900 K": [-670, -472, -277, -93]}, "seebeck_coefficient_with_scattering_by_density_of_states_microvolt_per_K": {"300 K": [-464, -270, -97, -13], "600 K": [-555, -358, -169, -37], "900 K": [-611, -414, -220, -62]}, "seebeck_coefficient_by_axis_microvolt_per_K": {"best conducting": {"300 K": [-534, -338, -162, -57], "600 K": [-643, -446, -255, -95], "900 K": [-694, -496, -301, -114]}, "second": {"300 K": [-521, -324, -145, -23], "600 K": [-607, -409, -216, -39], "900 K": [-646, -448, -251, -55]}, "third": {"300 K": [-510, -313, -128, 17], "600 K": [-579, -381, -185, -7], "900 K": [-618, -420, -222, -37]}}, "conductivity_over_relaxation_time_1e18_per_ohm_m_s": {"300 K": [0.023, 0.23, 2.2, 15], "600 K": [0.019, 0.19, 1.9, 13], "900 K": [0.016, 0.16, 1.6, 12]}, "conductivity_over_relaxation_time_by_axis_1e18_per_ohm_m_s": {"best conducting": {"300 K": [0.031, 0.31, 3.0, 27], "600 K": [0.029, 0.29, 2.9, 26], "900 K": [0.027, 0.27, 2.6, 23]}, "second": {"300 K": [0.03, 0.3, 2.8, 15], "600 K": [0.023, 0.23, 2.2, 12], "900 K": [0.017, 0.17, 1.7, 10]}, "third": {"300 K": [0.0093, 0.092, 0.82, 2.0], "600 K": [0.0062, 0.061, 0.55, 1.9], "900 K": [0.0041, 0.04, 0.37, 1.6]}}, "fermi_level_above_the_conduction_band_bottom_eV": {"300 K": [-0.09, -0.03, 0.05, 0.21], "600 K": [-0.25, -0.13, 0.0, 0.2], "900 K": [-0.43, -0.25, -0.06, 0.18]}, "conductivity_mass_in_electron_masses": {"300 K": [1.2, 1.2, 1.3, 1.9], "600 K": [1.4, 1.5, 1.5, 2.1], "900 K": [1.8, 1.8, 1.8, 2.4]}, "seebeck_mass_in_electron_masses": {"300 K": [1.3, 1.3, 1.3, 1.4], "600 K": [1.4, 1.4, 1.4, 1.3], "900 K": [1.3, 1.3, 1.3, 1.1]}, "highest_power_factor_over_relaxation_time_1e10_W_per_m_K2_s": {"300 K": 5.0, "600 K": 12, "900 K": 15}, "doping_at_that_power_factor_per_cm3": {"300 K": 1e+20, "600 K": 3e+20, "900 K": 3e+20}, "seebeck_coefficient_at_that_power_factor_microvolt_per_K": {"300 K": -134, "600 K": -159, "900 K": -177}, "gap_of_these_bands_eV": 2.66}, "structure": {"cell": {"a": 13.328, "b": 6.864, "c": 9.581, "beta": 124.89}, "sites": [["Rb", "4i", 0.082, 0, 0.3626], ["Rb", "4i", 0.3059, 0, 0.1844], ["Ge", "4i", 0.3804, 0, 0.8144], ["S", "4g", 0, 0.2552, 0], ["S", "4i", 0.2035, 0, 0.7739], ["S", "4i", 0.3873, 0, 0.5949]], "relaxed_in": "r²SCAN+rVV10", "starting_structure": "a measured one from the Crystallography Open Database"}, "ground_state": {"method": "r²SCAN+rVV10", "program": "dft", "energy_above_hull_meV_per_atom": 0, "magnetic_order": "none"}, "notes_on_the_results": {"notes": ["The bands have a gap of 2.66 eV, against a gap of 2.66 eV without spin–orbit coupling.", "Within 0.3 eV of their bottom, the conduction bands have minima at the zone-boundary point k = (1, 0, −0.5) (one valley). Here k is in the reciprocal axes of the conventional cell. Valleys with a barrier of under 15 meV between them count as one.", "The remaining notes are on the crystal's structure and ground state.", "Learned potentials relaxed some other structures of this formula and put them higher, and DFT didn't calculate them, so one may still be lower."]}, "run_times": {"this_property": ["r²SCAN single point, 2 runs (12 atoms): 7 s (30 k-points) and 13 s (108 k-points) on 4 vCPUs (AMD EPYC).", "r²SCAN single point with band energies (12 atoms, 30 k-points, bands at 69 k-points): 7 s on 16 vCPUs (AMD EPYC).", "r²SCAN single point with band energies (12 atoms, 30 k-points, bands at 11 k-points): 9 s on 4 vCPUs (AMD EPYC).", "r²SCAN+SOC single point with band energies, 2 runs (12 atoms, 30 k-points): 20 s (bands at 35 k-points) and 38 s (bands at 115 k-points) on 16 vCPUs (AMD EPYC).", "BoltzTraP2, band interpolation and Boltzmann transport (12 atoms, 11 bands, 122 irreducible k-points): 4 s on 4 vCPUs (AMD EPYC).", "BoltzTraP2, band interpolation and search for valleys (12 atoms, 11 bands, 122 irreducible k-points): 2 s on 4 vCPUs (AMD EPYC).", "Together these used 20 vCPU-minutes."]}}